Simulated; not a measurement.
{"reaction": "Rh(hfac)3 + NH3 → Rh(NH2)(hfac)2 + Hhfac", "what": "Exchange of hfac in tris(hexafluoroacetylacetonato)rhodium with NH3, in the gas", "ligands": {"hfac": "hexafluoroacetylacetonato", "NH2": "amido"}, "about": "Each species is calculated as one uncharged molecule in vacuum, in its lowest form found, whatever its form in a real solid, liquid or vapour. Molecules are chosen to fill series, and some have never been made.", "series": ["Exchange of X in RhX3 with NH3, in the gas"], "method": {"program": "The DFT code, in Gaussian basis sets, with all electrons and scalar relativity (X2C).", "structures": "Shapes, conformers and spins were searched with the learned potential OrbMol-v2. The lowest few of each spin were then relaxed in PBE0-D3(BJ), which also gave the harmonic vibrations. That used x2c-TZVPPall on C and H, and the energies' basis on other atoms.", "energies": "Single points on those structures, each with a search for lower electronic states, in x2c-TZVPPall (quadruple zeta from K on) with added diffuse functions, and with no counterpoise correction. Open shells are unrestricted, and so is a singlet where that lowers it. Each species has the spin that is lowest in ωB97M-V, which is the main method. ωB97M(2) is a double hybrid. Its second-order term can fail badly for a partly filled d shell, above all in the first row.", "thermal_terms": "An ideal gas at 1 bar, of rigid rotors with PBE0-D3(BJ)'s unscaled harmonic vibrations. The entropy of modes under about 100 cm⁻¹ is damped by Grimme's formula. Only one conformer counts, so entropies and free energies of floppy molecules are rough. All the methods share these terms, and the spin–orbit shift.", "charges_and_bond_orders": "Intrinsic charges and spin populations come from the DFT code's own form of intrinsic atomic orbitals, and bond orders are Wiberg–Mayer indices in similar orbitals.", "spin_orbit_coupling": "Its shift is that of self-consistent two-component PBE0, in a triple-zeta basis with spin–orbit core potentials on heavy atoms. A light degenerate radical has its first-order lowering instead, and a free F, Cl or Br atom has its hydride's shift plus that lowering (an atom's from the DFT code's built-in PBE atom)."}, "check_against_measurements": "This reaction counts as unchecked, as the check had too few cases like it. On 30 measured exchange enthalpies (nearly all the mean, per ligand, of replacing all of a centre's halides, methyls or hydrides with HF or water), ωB97M-V is off by a mean of 5 kJ/mol (11%), and passes the marks that were set beforehand.", "check_of_the_search": "Of 139 random reactions that were searched again, with 2.5 times the effort and other random starts, 0 of 263 species and 2 of 32 saddles came out over 4 kJ/mol lower. The largest fall in a barrier was 41 kJ/mol (13%). The reaction enthalpies moved by a mean of 0.1 kJ/mol (0.04%). That leaves out 1 whose repeat hadn't ended.", "products_less_reactants": {"enthalpy_at_298_K_kJ_per_mol": {"ωB97M-V": 151.9, "PBE0-D3(BJ)": 145.4, "r²SCAN-D4": 161.4, "ωB97M(2)": 161.2}, "agreement": "The 4 values agree on its sign. They span 16 kJ/mol, or 11% of ωB97M-V's.", "its_parts_kJ_per_mol": {"ωB97M-V electronic energy": 153.3, "spin–orbit shift": 0.0, "PBE0-D3(BJ) zero-point energy": 2.5, "heating to 298 K": -3.9}, "PBE0-D3(BJ)_entropy_at_298_K_J_per_mol_K": 77, "ωB97M-V_Gibbs_energy_at_1_bar_kJ_per_mol": {"298 K": 129, "500 K": 112, "700 K": 95}, "D3(BJ)_dispersion's_part_of_PBE0's_value_kJ_per_mol": 14.5}, "barrier": {"path": "One step, in the reactant's spin, in which one molecule of the co-reactant binds to the centre, and passes a hydrogen to the leaving ligand's donor atom. No other mechanism was searched, and one may be faster. Any complex of the two reactants isn't calculated here. Where a Lewis acid meets a base such as NH3 or H2O, the barrier from their complex can be higher by 100 kJ/mol or more.", "no_result": "In 32 tries the learned potential OrbMol-v2 found no saddle point that joins these reactants and products. That doesn't show that there is none."}, "species": [{"species": "Rh(hfac)3", "name": "tris(hexafluoroacetylacetonato)rhodium", "formula": "C15H3F18O6Rh", "spin": "singlet", "spins_tried": ["singlet", "triplet", "quintet"], "starts_relaxed": {"by the learned potential": 46, "by DFT, until clearly higher": 6}, "in_PBE0-D3(BJ)": {"bonds_to_the_centre": [{"ligand": "hfac", "count": 3, "binds": "by 2 of its 2 possible donor atoms", "distances_Å": {"Rh–O": [1.987, 1.987]}, "sum_of_those_bonds'_orders": 0.84, "ligand's_intrinsic_charge_e": -0.42}], "angles_degrees": {"O–Rh–O": [88, 89, 95, 176]}, "centre's_charge_e": {"intrinsic": 1.24, "Bader": 1.55}, "dipole_moment_D": 0.0, "highest_filled_level_eV": -8.1, "orbital_gap_eV": 4.88, "zero_point_energy_kJ_per_mol": 540.8, "entropy_at_298_K_J_per_mol_K": 916, "strongest_harmonic_infrared_bands_[cm⁻¹,km/mol]": [[1210, 1149], [1236, 611], [1246, 1435], [1282, 1308], [1682, 1074]], "atoms_Å": "Rh 0.000 0.000 0.000; F 0.729 -0.851 4.499; C -0.037 0.203 4.236; F 0.269 1.166 5.103; F -1.308 -0.142 4.432; C 0.161 0.647 2.778; O -0.127 -0.265 1.965; C 0.611 1.937 2.524; C 0.811 2.439 1.245; C 1.323 3.880 1.085; F 1.513 4.480 2.259; F 2.481 3.877 0.430; F 0.448 4.599 0.389; O 0.635 1.878 0.136; H 0.814 2.580 3.363; F -4.284 1.322 1.129; C -4.184 0.692 -0.040; F -5.237 -0.112 -0.168; F -4.233 1.598 -1.011; C -2.854 -0.076 -0.102; O -1.864 0.688 0.014; C -2.882 -1.455 -0.266; C -1.739 -2.243 -0.322; C -1.892 -3.759 -0.521; F -1.274 -4.129 -1.641; F -3.168 -4.130 -0.610; F -1.341 -4.410 0.498; O -0.535 -1.899 -0.235; H -3.840 -1.938 -0.355; F 1.832 -0.107 -4.909; C 0.758 0.161 -4.169; F 0.401 1.421 -4.395; F -0.230 -0.635 -4.573; C 1.016 -0.053 -2.669; O 0.000 0.202 -1.977; C 2.271 -0.483 -2.259; C 2.604 -0.717 -0.930; C 4.031 -1.177 -0.593; F 4.790 -1.304 -1.679; F 3.995 -2.353 0.027; F 4.609 -0.292 0.216; O 1.891 -0.604 0.097; H 3.026 -0.644 -3.009"}}, {"species": "NH3", "name": "ammonia", "formula": "H3N", "smiles": "N", "spin": "singlet"}, {"species": "Rh(NH2)(hfac)2", "name": "amidobis(hexafluoroacetylacetonato)rhodium", "formula": "C10H4F12NO4Rh", "spin": "singlet", "spins_tried": ["singlet", "triplet", "quintet"], "electronic_energies_of_other_low_spins_over_this_one_kJ_per_mol": {"triplet": {"ωB97M-V": 47.3, "PBE0-D3(BJ)": 38.3, "r²SCAN-D4": 38.0, "ωB97M(2)": 61.3}}, "starts_relaxed": {"by the learned potential": 46, "by DFT, until clearly higher": 8}, "in_PBE0-D3(BJ)": {"bonds_to_the_centre": [{"ligand": "NH2", "count": 1, "distances_Å": {"Rh–N": 1.952}, "bond_order": 0.94, "relaxed_force_constant_N_per_m": 299, "ligand's_intrinsic_charge_e": -0.17}, {"ligand": "hfac", "count": 2, "binds": "by 2 of its 2 possible donor atoms", "distances_Å": {"Rh–O": [1.984, 1.985]}, "sum_of_those_bonds'_orders": 0.83, "ligand's_intrinsic_charge_e": -0.44}], "angles_degrees": {"N–Rh–O": [89, 93], "O–Rh–O": [86, 93, 94, 178]}, "centre's_charge_e": {"intrinsic": 1.09, "Bader": 1.31}, "dipole_moment_D": 1.32, "highest_filled_level_eV": -7.22, "orbital_gap_eV": 3.99, "zero_point_energy_kJ_per_mol": 428.9, "entropy_at_298_K_J_per_mol_K": 738, "strongest_harmonic_infrared_bands_[cm⁻¹,km/mol]": [[1209, 939], [1242, 994], [1283, 884], [1518, 389], [1671, 654]], "atoms_Å": "Rh 0.000 0.000 0.000; N -0.438 1.880 0.290; H -0.785 2.218 -0.607; H 0.458 2.349 0.421; F -4.566 0.248 0.262; C -4.049 -0.707 1.030; F -4.704 -0.703 2.190; F -4.265 -1.882 0.439; C -2.540 -0.484 1.210; O -1.933 -0.434 0.112; C -2.025 -0.394 2.497; C -0.666 -0.287 2.762; C -0.192 -0.303 4.223; F 0.569 -1.376 4.440; F -1.208 -0.338 5.084; F 0.532 0.782 4.482; O 0.291 -0.201 1.953; H -2.707 -0.450 3.328; F 4.623 -0.079 -0.476; C 4.012 0.974 -1.012; F 4.164 2.011 -0.190; F 4.621 1.266 -2.160; C 2.517 0.676 -1.203; O 1.948 0.380 -0.124; C 1.975 0.755 -2.481; C 0.641 0.477 -2.757; C 0.151 0.564 -4.210; F -0.343 -0.609 -4.596; F 1.125 0.902 -5.053; F -0.814 1.477 -4.307; O -0.275 0.146 -1.964; H 2.622 1.028 -3.297"}}, {"species": "Hhfac", "name": "hexafluoroacetylacetone (enol)", "formula": "C5H2F6O2", "smiles": "O=C(/C=C(\\O)C(F)(F)F)C(F)(F)F", "spin": "singlet"}], "run_times": ["search over shapes, conformers and spins, with the learned potential OrbMol-v2, 4 runs (4 to 43 atoms): 11 to 577 s each on 4 vCPUs (AMD EPYC, Intel Xeon).", "PBE0-D3(BJ) relaxations and vibrations, in the DFT code (43 atoms): 1,680 s on 32 vCPUs (AMD EPYC).", "single points in four functionals, with PBE0's charges and bond orders, in the DFT code (43 atoms): 705 s on 32 vCPUs (AMD EPYC).", "PBE0-D3(BJ) relaxations and vibrations, in the DFT code (4 atoms): 7 s on 4 vCPUs (AMD EPYC).", "single points in four functionals, with PBE0's charges and bond orders, in the DFT code (4 atoms): 15 s on 4 vCPUs (AMD EPYC).", "PBE0-D3(BJ) relaxations and vibrations, in the DFT code (32 atoms): 3,426 s on 16 vCPUs (AMD EPYC).", "single points in four functionals, with PBE0's charges and bond orders, in the DFT code, 2 runs (32 atoms): 548 to 742 s each on 16 vCPUs (AMD EPYC).", "PBE0-D3(BJ) relaxations and vibrations, in the DFT code (15 atoms): 81 s on 8 vCPUs (AMD EPYC).", "single points in four functionals, with PBE0's charges and bond orders, in the DFT code (15 atoms): 58 s on 8 vCPUs (AMD EPYC).", "PBE0 single points without and with spin–orbit coupling, in the DFT code (43 atoms): 48 s on 32 vCPUs (AMD EPYC).", "PBE0 single points without and with spin–orbit coupling, in the DFT code (4 atoms): 3 s on 4 vCPUs (AMD EPYC).", "PBE0 single points without and with spin–orbit coupling, in the DFT code (32 atoms): 65 s on 16 vCPUs (AMD EPYC).", "PBE0 single points without and with spin–orbit coupling, in the DFT code (15 atoms): 8 s on 8 vCPUs (AMD EPYC).", "search for the saddle point, with the learned potential OrbMol-v2 (47 atoms): 2,333 s on 4 vCPUs (AMD EPYC)."]}